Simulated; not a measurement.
{"formula": "Sr8RuIr3O16", "space_group": "I-4", "property": "relaxed structure and formation energy", "method": {"name": "r²SCAN", "program": "our DFT code", "known_error": "On oxides and halides in our tests, it missed measured formation enthalpies by 0.07 eV per atom and volumes by 1% on average. Its competing phases and elements may have used any of our builds. Put on one zero, their energies agreed within 0.13 meV per atom in nine of ten, but about one magnetic run in fifty ended in another state."}, "notes": ["A learned potential took the relaxation's first steps, and DFT finished it. No distortion of lower symmetry was looked for, except any that an order of spins or orbitals brings, so the crystal may be unstable against one.", "The values with spin–orbit coupling rest on a further run, with no atom moved and the spins started along c. All the others leave it out. In our tests on six compounds, our DFT code and VASP differed by 0.01 eV per atom on average in the coupling's effect on the formation energy.", "The hull is built from a list of measured and predicted phases of these elements, in the same method. Most of those were relaxed by a learned potential and then loosely by DFT, which in a few left the potential's cell as it was.", "In our tests the cohesive energies of 22 transition metals missed by 0.4 eV per atom on average, and a compound carries its elements' errors in proportion.", "A label such as Sr1 counts that element's sites, in the structure's order.", "The formation energy is relative to fcc Sr (ferromagnetic in r²SCAN, unlike the real metal; the moments lower that metal by about 8 meV per Sr atom), hcp Ru, fcc Ir and O₂ molecules.", "Our list of phases has no other structure of this formula, so none was compared.", "Without a U, r²SCAN can turn an insulating oxide or halide with moments into a metal.", "The magnetic orders were compared without spin–orbit coupling, which is strong on Ru and Ir, and can change which is lowest.", "r²SCAN can give a metal moments that are too large, or that the real one lacks, and can choose the wrong order."], "caution": "Some of these results are doubtful; see the notes after them.", "values": {"formation_energy_eV_per_atom": -2.238, "energy_above_hull_meV_per_atom": 3, "cohesive_energy_eV_per_atom": 5.36, "band_gap_eV": 0.0, "states_at_fermi_level_per_eV_per_atom": 0.04, "unenhanced_sommerfeld_coefficient_mJ_per_K2_per_mol_of_atoms": 0.1, "density_g_per_cm3": 7.01, "volume_Å3_per_atom": 13.83, "magnetic_order": "antiferromagnetic", "kind_of_order_is_decided_in_this_method": false, "net_moment_μB_per_formula_unit": 0.0, "formation_energy_with_spin_orbit_eV_per_atom": -2.254, "band_gap_with_spin_orbit_eV": 0.0, "states_at_fermi_level_with_spin_orbit_per_eV_per_atom": 0.19, "dimensions_of_bonding": 3, "is_polar": false, "nearest_neighbours_Å": {"Ru–O": 1.94, "Ir–O": 1.98, "Sr–O": 2.44}, "neighbours": {"Sr1 and Sr2": "7 O at 2.44 to 2.74 Å [2 more O at 3.06 Å]", "Sr3 and Sr4": "9 O at 2.48 to 2.97 Å", "Ru": "6 O (4 at 1.94 and 2 at 2.06 Å) [RuO₆ octahedron]", "Ir1, Ir2 and Ir3": "6 O at 1.98 to 2.08 Å [IrO₆ octahedron]", "O1": "1 Ru at 2.06 Å and 5 Sr (1 at 2.49 and 4 at 2.74 Å)", "O2, O3 and O4": "1 Ir at 2.06 to 2.08 Å and 5 Sr at 2.45 to 2.74 Å", "O5": "2 Ir at 1.98 Å (154° apart) and 2 Sr at 2.44 Å", "O6": "1 Ru at 1.94 Å, 1 Ir at 1.99 Å (Ru–O–Ir 160°) and 4 Sr (2 at 2.50 and 2 at 2.97 Å)"}, "shortest_distances_of_other_pairs_Å": {"Sr–Ru": 3.34, "Sr–Ir": 3.34, "Sr–Sr": 3.78, "Ru–Ir": 3.87, "Ir–Ir": 3.87}, "lowest_mixture_of_other_formulas": [{"formula": "Sr7Ir4O15", "space_group": "P2_1", "share_of_atoms": 0.516, "formation_energy_eV_per_atom": -2.135, "structure_is_by_analogy": true}, {"formula": "Sr4Ru2O9", "space_group": "P321", "share_of_atoms": 0.268, "formation_energy_eV_per_atom": -2.319, "structure_is_from": "the Materials Project"}, {"formula": "Sr4IrO6", "space_group": "R-3c", "share_of_atoms": 0.207, "formation_energy_eV_per_atom": -2.502, "structure_is_from": "the Materials Project"}, {"formula": "Ir", "share_of_atoms": 0.009}], "energy_above_that_mixture_meV_per_atom": 3}, "structure": {"cell": {"a": 5.47, "c": 25.885}, "sites": [["Sr", "4e", 0, 0, 0.1755], ["Sr", "4e", 0, 0, 0.3247], ["Sr", "4f", 0, 0.5, 0.0744], ["Sr", "4f", 0, 0.5, 0.5744], ["Ru", "2a", 0, 0, 0], ["Ir", "2b", 0, 0, 0.5], ["Ir", "2c", 0, 0.5, 0.25], ["Ir", "2d", 0, 0.5, 0.75], ["O", "4e", 0, 0, 0.0794], ["O", "4e", 0, 0, 0.4195], ["O", "4f", 0, 0.5, 0.1702], ["O", "4f", 0, 0.5, 0.6703], ["O", "8g", 0.193, 0.193, 0.25], ["O", "8g", 0.2033, 0.2895, 0]], "relaxed_in": "r²SCAN", "before_relaxation": {"source": "a guess, made by putting other elements into another crystal's structure, and relaxing or resizing it with learned potentials", "space_group": "I-4", "cell": {"a": 5.455, "c": 25.921}, "sites": [["Sr", "4e", 0, 0, 0.1754], ["Sr", "4e", 0, 0, 0.3246], ["Sr", "4f", 0, 0.5, 0.0741], ["Sr", "4f", 0, 0.5, 0.5741], ["Ru", "2a", 0, 0, 0], ["Ir", "2b", 0, 0, 0.5], ["Ir", "2c", 0, 0.5, 0.25], ["Ir", "2d", 0, 0.5, 0.75], ["O", "4e", 0, 0, 0.0798], ["O", "4e", 0, 0, 0.42], ["O", "4f", 0, 0.5, 0.1699], ["O", "4f", 0, 0.5, 0.6699], ["O", "8g", 0.1967, 0.1968, 0.2501], ["O", "8g", 0.2078, 0.2905, 0]]}}, "notes_on_the_results": {"notes": ["The states at the Fermi level are averaged over about 0.1 eV. Its bands overlap so little that this average may be what gives it most of them, so they and the Sommerfeld coefficient are only rough.", "Through its 7 O, Sr1 shares edges with 9 Sr and 4 Ir, and corners with 4 Sr and 1 Ru. Through its 7 O, Sr2 shares edges with 9 Sr and 4 Ir, and corners with 4 Sr and 1 Ir. Through their 9 O, Sr3 and Sr4 each share faces with 5 Sr, 2 Ru and 2 Ir, edges with 4 Sr, and corners with 8 Sr and 1 Ir. Through its 6 O, Ru shares faces with 8 Sr, and corners with 2 Sr and 4 Ir. Through its 6 O, Ir1 shares faces with 8 Sr, and corners with 2 Sr and 4 Ru. Through their 6 O, Ir2 and Ir3 each share edges with 8 Sr, and corners with 2 Sr and 4 Ir (Ir–O–Ir 154°).", "The relaxed crystal is itself among the listed phases, one built by analogy with a form of Sr₈Rh₃RuO₁₆.", "The magnetic order is undecided, since the lowest states are too close to rank with confidence.", "In its magnetic order, a distortion shifts atoms by up to 0.01 Å, which is averaged out in the structure that is given.", "Any gap is under 0.05 eV, as the valence and conduction bands touch or nearly do. They are at most 0.03 eV apart.", "With spin–orbit coupling it has no gap, as the valence and conduction bands overlap by at least 0.12 eV."]}, "run_times": {"relaxation_and_ground_state": ["The learned potential PET-MAD, first guess at the structure, which DFT may not use (28 atoms): 10 s on 4 vCPUs (AMD EPYC).", "Our DFT code, r²SCAN single point, 2 runs (28 atoms): 48 s (64 k-points, light settings) and 54 s (25 k-points, spin-polarised) on 4 vCPUs (Intel Xeon).", "Our DFT code, r²SCAN single point, 28 runs (spin-polarised): from 12 s (28 atoms, 72 k-points, light settings) to 9.1 min (56 atoms, 196 k-points) on 16 vCPUs (AMD EPYC), summing to 27 min.", "Our DFT code, r²SCAN relaxation, 4 runs (spin-polarised): from 44 s (28 atoms, 100 k-points, 6 steps) to 11 min (56 atoms, 63 k-points, 14 steps) on 16 vCPUs, summing to 29 min.", "Our DFT code, r²SCAN single point with band energies, 2 runs (56 atoms, 196 k-points, spin-polarised): 10 min (bands at 29 k-points) and 12 min (bands at 177 k-points) on 16 vCPUs (AMD EPYC).", "Our DFT code, r²SCAN single point with density of states (56 atoms, 30 k-points, 240-point k-mesh for the density of states, spin-polarised): 6.2 min on 16 vCPUs (AMD EPYC).", "Our DFT code, r²SCAN+SOC single point with density of states (56 atoms, 30 k-points, 240-point k-mesh for the density of states): 10 min on 16 vCPUs (AMD EPYC).", "Our DFT code, r²SCAN+SOC single point with band energies (56 atoms, 30 k-points, bands at 10 k-points): 4.2 min on 16 vCPUs (AMD EPYC).", "Together these used 27 vCPU-hours."]}}